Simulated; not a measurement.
{"formula": "CaCu3Fe4O12", "space_group": "Im-3", "property": "magnetic moments under pressure", "method": {"name": "r²SCAN+U (U = 2.5 eV on Fe), from cells of slightly less and more volume with the shape and atoms relaxed, at 0 K", "program": "dft", "known_error": "In our tests of r²SCAN on three strongly magnetic metals, the net moment's fall with pressure was within 12% of the measured one in two of them, but three times too small in YFe₂, and in 29 crystals whose d ln m/d ln V was 1 or more, another meta-GGA found no magnetic order in half, and typically differed by a factor of two in the rest."}, "notes": ["The remaining notes are on the crystal's structure and ground state.", "r²SCAN binds monovalent Cu in oxides too weakly against divalent Cu and the metal, by about 0.1 eV for each Cu atom in our test against measurement. So it makes Cu₂O unstable against CuO and Cu, though the real one is stable.", "r²SCAN+U can choose the wrong magnetic order, or give one to a crystal that really has none."], "caution": "The crystal's structure or ground state is in some doubt; see the notes after the results.", "structure": {"cell": {"a": 7.344}, "sites": [["Ca", "2a", 0, 0, 0], ["Cu", "6b", 0, 0.5, 0.5], ["Fe", "8c", 0.25, 0.25, 0.25], ["O", "24g", 0, 0.1687, 0.313]], "relaxed_in": "r²SCAN+U (U = 2.5 eV on Fe)", "starting_structure": "a calculated one from the Materials Project"}, "values": {"log_moment_slope_with_log_volume": 0.19, "hydrostatic_bulk_modulus_GPa": 200}, "ground_state": {"method": "r²SCAN+U", "program": "dft", "energy_above_hull_meV_per_atom": 44, "magnetic_order": "antiferromagnetic"}, "notes_on_the_results": {"notes": ["With 2% less and more volume (steps of 0.02 in ln V), and the shape and atoms relaxed, in the same magnetic order, the pressure changes by +4.17 and −3.82 GPa, which is a bulk modulus of 200 GPa.", "The integral of the spin density's size, which is 0.88 μB per atom, changes by −0.39% when squeezed and by +0.37% when stretched, so d ln m/d ln V is 0.19.", "The remaining notes are on the crystal's structure and ground state.", "In its magnetic order, a distortion strains the crystal by up to 0.5%, which is averaged out in the structure that is given.", "The ground state's Fermi level lies about 0.4 eV below a gap of about 0.3 eV, with 1 hole between them for every 20 atoms.", "The crystal comes out as a metal with its U, which suits insulators: a U favours moments, and an order of charges or orbitals that would open a gap can be missed."]}, "run_times": {"this_property": ["r²SCAN+U relaxation in a fixed cell, 6 runs (20 atoms, 500 k-points, spin-polarised): from 41 s (1 step) to 94 s (4 steps) on 16 vCPUs (AMD EPYC), summing to 6.7 min."]}}